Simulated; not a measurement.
{"formula": "TiPd6In5", "space_group": "Cmmm", "property": "plasma frequency and Fermi velocity", "method": {"name": "r²SCAN", "program": "The DFT code and BoltzTraP2 26.3.1", "known_error": "In our tests on 28 metals, its plasma frequencies missed the measured ones by 13% in the median and were mostly too high, most of all in the magnets Fe and FeSn, at 1.7 and 2.6 times the measured."}, "notes": ["BoltzTraP2 interpolated the bands from 752 irreducible k-points. The sums over the Fermi surface are at 300 K, without spin–orbit coupling. The plasma frequency is Drude's, unscreened. All electrons are taken to have one mean free path λ, which isn't calculated. Correlations that make electrons heavier are left out."], "structure": {"cell": {"a": 4.585, "b": 13.753, "c": 6.521}, "sites": [["Ti", "2a", 0, 0, 0], ["Pd", "4l", 0, 0.5, 0.2335], ["Pd", "8n", 0, 0.1611, 0.244], ["In", "2d", 0, 0, 0.5], ["In", "4i", 0, 0.333, 0], ["In", "4j", 0, 0.3349, 0.5]], "relaxed_in": "r²SCAN", "starting_structure": "a calculated one from the Alexandria database"}, "values": {"plasma_frequency_eV": 3.77, "rms_fermi_velocity_1e5_m_per_s": 4.6, "resistivity_times_mean_free_path_1e-16_ohm_m2": 18.2, "lowest_plasma_frequency_eV": 2.78, "highest_plasma_frequency_eV": 4.44, "resistivity_times_mean_free_path_along_best_axis_1e-16_ohm_m2": 13.7, "resistivity_times_mean_free_path_along_worst_axis_1e-16_ohm_m2": 28.3}, "ground_state": {"method": "r²SCAN", "program": "dft", "energy_above_hull_meV_per_atom": 8, "magnetic_order": "none"}, "notes_on_the_results": {"notes": ["The plasma frequency is 4.44 eV along a, 3.89 along c and 2.78 along b, with a root mean square of 3.77. On their own k-mesh, these sums have 0.44 states per eV and atom at the Fermi level.", "The resistivity times λ is 13.7 × 10⁻¹⁶ Ω m² along a, 17.6 along c and 28.3 along b, with a harmonic mean of 18.2.", "The remaining notes are on the crystal's structure and ground state.", "The crystal's relaxation began in space group P2/m with 12 atoms in the primitive cell, and ended within 0.03 Å of the higher symmetry of space group Cmmm."]}, "run_times": {"this_property": ["r²SCAN single point with band energies, 5 runs (12 atoms, 216 k-points): from 13 s (bands at 108 k-points) to 29 s (bands at 752 k-points) on 16 vCPUs (AMD EPYC), summing to 1.7 min.", "BoltzTraP2, band interpolation and Boltzmann transport, 3 runs (12 atoms, 6 bands): from 4 s (108 irreducible k-points) to 10 s (752 irreducible k-points) on 4 vCPUs (Intel Xeon), summing to 22 s.", "Together these used 29 vCPU-minutes."]}}